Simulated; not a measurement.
{"formula": "Tl2MoO4", "space_group": "C2", "property": "Raman spectrum", "method": {"name": "harmonic modes at Γ, from force constants, Born charges and Raman tensors by perturbation theory in r²SCAN, with Placzek's formula for a powder's areas at 532 nm and 300 K, off resonance", "program": "The DFT code, with our own scripts for the modes, their symmetries and their areas", "known_error": "In our tests on 40 insulators, half of 110 measured Raman lines were met within 1.4%, and nine in ten within 7%; the line of largest area was the one that is measured strongest in 8 of 10 crystals (whose spectra we took from memory), and no efficiency was set against a measured one."}, "notes": ["Strongest means of largest area. Widths aren't calculated, and a narrow line may stand taller.", "Only a few kinds of bond are examined in naming a mode's motion, so it may also stretch others.", "The vibrations are calculated without spin–orbit coupling, which can shift them with such heavy atoms.", "Stability away from Γ wasn't calculated.", "The remaining notes are on the crystal's structure and ground state.", "In a wide-gap oxide of Ti, V, Nb, Ta, Mo or W, the gap in r²SCAN is typically 0 to 15% below the measured edge of absorption, by our tests.", "With spin–orbit coupling a gap in r²SCAN is usually too narrow, so it needn't be nearer the real one than the gap without."], "caution": "Some of these results are doubtful; see the notes after them.", "values": {"lines_allowed_by_symmetry": 39, "strongest_line_cm-1": 896, "strongest_line_percent_of_area": 35, "strongest_line_efficiency_1e-9_per_cm_per_sr": 520, "total_efficiency_1e-9_per_cm_per_sr": 1500, "lines": [{"frequency_cm-1": 19, "symmetry": "B", "area_percent_of_strongest": null, "kinetic_energy_and_motion": "Tl 71%, O 22%"}, {"frequency_cm-1": 29, "symmetry": "A", "area_percent_of_strongest": null, "kinetic_energy_and_motion": "Tl 78%, O 15%"}, {"frequency_cm-1": 34, "symmetry": "B", "area_percent_of_strongest": null, "kinetic_energy_and_motion": "Tl 94%"}, {"frequency_cm-1": 34, "symmetry": "A", "area_percent_of_strongest": null, "kinetic_energy_and_motion": "Tl 68%, O 18%"}, {"frequency_cm-1": 34, "symmetry": "B", "area_percent_of_strongest": null, "kinetic_energy_and_motion": "Tl 92%"}, {"frequency_cm-1": 47, "symmetry": "A", "area_percent_of_strongest": null, "kinetic_energy_and_motion": "Tl 89%"}, {"frequency_cm-1": 51, "symmetry": "B", "area_percent_of_strongest": 1, "kinetic_energy_and_motion": "Tl 95%"}, {"frequency_cm-1": 53, "symmetry": "A", "area_percent_of_strongest": 6, "kinetic_energy_and_motion": "Tl 90%"}, {"frequency_cm-1": 60, "symmetry": "B", "area_percent_of_strongest": "<1", "kinetic_energy_and_motion": "Tl 71%, O 19%"}, {"frequency_cm-1": 67, "symmetry": "B", "area_percent_of_strongest": 2, "kinetic_energy_and_motion": "Tl 52%, O 26%, Mo 22%"}, {"frequency_cm-1": 70, "symmetry": "A", "area_percent_of_strongest": 2, "kinetic_energy_and_motion": "Tl 41%, O 33%, Mo 26%"}, {"frequency_cm-1": 74, "symmetry": "B", "area_percent_of_strongest": 2, "kinetic_energy_and_motion": "O 42%, Mo 32%, Tl 26%; shifts MoO₄ groups"}, {"frequency_cm-1": 75, "symmetry": "A", "area_percent_of_strongest": 3, "kinetic_energy_and_motion": "Mo 41%, O 39%, Tl 20%; shifts MoO₄ groups"}, {"frequency_cm-1": 80, "symmetry": "B", "area_percent_of_strongest": 1, "kinetic_energy_and_motion": "O 65%, Tl 18%, Mo 17%"}, {"frequency_cm-1": 86, "symmetry": "B", "area_percent_of_strongest": 1, "kinetic_energy_and_motion": "O 42%, Mo 40%, Tl 19%; shifts MoO₄ groups"}, {"frequency_cm-1": 89, "symmetry": "A", "area_percent_of_strongest": 2, "kinetic_energy_and_motion": "O 64%, Tl 18%, Mo 18%"}, {"frequency_cm-1": 90, "symmetry": "A", "area_percent_of_strongest": 5, "kinetic_energy_and_motion": "O 82%; turns MoO₄ groups"}, {"frequency_cm-1": 107, "symmetry": "B", "area_percent_of_strongest": 4, "kinetic_energy_and_motion": "O 82%, Tl 16%; turns MoO₄ groups"}, {"frequency_cm-1": 117, "symmetry": "B", "area_percent_of_strongest": 4, "kinetic_energy_and_motion": "O 91%; turns MoO₄ groups"}, {"frequency_cm-1": 120, "symmetry": "A", "area_percent_of_strongest": 2, "kinetic_energy_and_motion": "O 56%, Mo 39%"}, {"frequency_cm-1": 133, "symmetry": "A", "area_percent_of_strongest": 2, "kinetic_energy_and_motion": "O 83%; turns MoO₄ groups"}, {"frequency_cm-1": 280, "symmetry": "A", "area_percent_of_strongest": 16, "kinetic_energy_and_motion": "O 90%; bends MoO₄ groups"}, {"frequency_cm-1": 287, "symmetry": "B", "area_percent_of_strongest": "<1", "kinetic_energy_and_motion": "O 88%; bends MoO₄ groups"}, {"frequency_cm-1": 294, "symmetry": "A", "area_percent_of_strongest": 40, "kinetic_energy_and_motion": "O 95%; bends MoO₄ groups"}, {"frequency_cm-1": 295, "symmetry": "B", "area_percent_of_strongest": 20, "kinetic_energy_and_motion": "O 96%; bends MoO₄ groups"}, {"frequency_cm-1": 304, "symmetry": "A", "area_percent_of_strongest": 15, "kinetic_energy_and_motion": "O 95%; bends MoO₄ groups"}, {"frequency_cm-1": 310, "symmetry": "B", "area_percent_of_strongest": 9, "kinetic_energy_and_motion": "O 88%; bends MoO₄ groups"}, {"frequency_cm-1": 319, "symmetry": "B", "area_percent_of_strongest": 1, "kinetic_energy_and_motion": "O 80%, Mo 20%; bends MoO₄ groups"}, {"frequency_cm-1": 321, "symmetry": "A", "area_percent_of_strongest": 11, "kinetic_energy_and_motion": "O 84%, Mo 16%; bends MoO₄ groups"}, {"frequency_cm-1": 327, "symmetry": "B", "area_percent_of_strongest": 5, "kinetic_energy_and_motion": "O 90%; bends MoO₄ groups"}, {"frequency_cm-1": 337, "symmetry": "A", "area_percent_of_strongest": 10, "kinetic_energy_and_motion": "O 84%, Mo 16%; bends MoO₄ groups"}, {"frequency_cm-1": 774, "symmetry": "B", "area_percent_of_strongest": 1, "kinetic_energy_and_motion": "O 77%, Mo 23%; stretches Mo–O antisymmetrically"}, {"frequency_cm-1": 785, "symmetry": "A", "area_percent_of_strongest": 3, "kinetic_energy_and_motion": "O 78%, Mo 22%; stretches Mo–O antisymmetrically"}, {"frequency_cm-1": 796, "symmetry": "B", "area_percent_of_strongest": 3, "kinetic_energy_and_motion": "O 79%, Mo 21%; stretches Mo–O antisymmetrically"}, {"frequency_cm-1": 797, "symmetry": "A", "area_percent_of_strongest": 4, "kinetic_energy_and_motion": "O 78%, Mo 22%; stretches Mo–O antisymmetrically"}, {"frequency_cm-1": 813, "symmetry": "B", "area_percent_of_strongest": "<1", "kinetic_energy_and_motion": "O 78%, Mo 22%; stretches Mo–O antisymmetrically"}, {"frequency_cm-1": 815, "symmetry": "A", "area_percent_of_strongest": 13, "kinetic_energy_and_motion": "O 77%, Mo 23%; stretches Mo–O antisymmetrically"}, {"frequency_cm-1": 896, "symmetry": "A", "area_percent_of_strongest": 100, "kinetic_energy_and_motion": "O 100%; stretches Mo–O symmetrically"}, {"frequency_cm-1": 897, "symmetry": "B", "area_percent_of_strongest": 1, "kinetic_energy_and_motion": "O 100%; stretches Mo–O symmetrically"}], "optical_modes_by_where_symmetry_allows_them": {"Raman and infrared": "19A + 20B"}, "mean_electronic_permittivity": 4.26}, "structure": {"cell": {"a": 10.454, "b": 6.498, "c": 8.046, "beta": 91.41}, "sites": [["Tl", "2a", 0, 0, 0], ["Tl", "2b", 0, 0.0422, 0.5], ["Tl", "4c", 0.164, 0.4974, 0.8183], ["Mo", "4c", 0.1609, 0.5194, 0.3075], ["O", "4c", 0.0506, 0.726, 0.3024], ["O", "4c", 0.0841, 0.3152, 0.1973], ["O", "4c", 0.1981, 0.437, 0.5125], ["O", "4c", 0.1973, 0.0928, 0.7943]], "relaxed_in": "r²SCAN", "starting_structure": "a measured one from the Crystallography Open Database"}, "ground_state": {"method": "r²SCAN", "program": "dft", "energy_above_hull_meV_per_atom": 0, "magnetic_order": "none"}, "notes_on_the_results": {"notes": ["Its lines under 50 cm⁻¹ aren't counted among the strongest, in the shares or in the efficiencies. They lie close to the laser's own line, and their areas go nearly as the inverse square of an unsure frequency. As calculated, and in percent of the strongest line above 50 cm⁻¹, those areas are 3 at 19, 10 at 29, 9 at 34, 10 at 34, 9 at 34 and 17 at 47 cm⁻¹.", "In the vibration at 896 cm⁻¹, with the largest move of an atom taken as 0.1 Å, the first-order changes of length include +0.09 to +0.10 Å for Mo–O (1.77 to 1.78 Å long).", "For the three strongest lines above 50 cm⁻¹, the sites with at least 15% of the kinetic energy are: O1 (27%), O2 (26%), O4 (25%) and O3 (23%) in the A line at 896 cm⁻¹; O1 (32%), O3 (30%) and O4 (28%) in the A line at 294 cm⁻¹; O1 (42%) and O4 (37%) in the B line at 295 cm⁻¹. An element's sites are numbered in the structure's order.", "The lowest frequency is too near zero to tell whether the crystal would distort, since for such a vibration a real one under 20 cm⁻¹ can't be told from an imaginary one.", "Polar modes are given at their transverse frequencies, with only the Raman area that is scattered within about 15 cm⁻¹ of those. Their longitudinal and oblique waves scatter at other frequencies, up to 903 cm⁻¹, and are left out of the lines, the total and the shares."]}, "run_times": {"this_property": ["r²SCAN DFPT Γ-point phonons, permittivity and Born charges with their ground state (14 atoms, 36 k-points, further k-points of its own for the field's response): 43 s on 16 vCPUs (AMD EPYC).", "r²SCAN DFPT Γ-point phonons with their ground state (14 atoms, 144 k-points): 83 s on 16 vCPUs (AMD EPYC).", "r²SCAN DFPT Raman tensors and χ⁽²⁾ with their ground state (14 atoms, 18 k-points, 48-point k-mesh for the density and further k-points of its own for the field's response): 2.2 min on 16 vCPUs (Intel Xeon).", "Together these used 69 vCPU-minutes."]}}